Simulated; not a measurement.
{"formula": "Sr2YSnO6", "space_group": "P2_1/c", "property": "Bader charges", "method": {"name": "r²SCAN, with Bader's analysis of the density", "program": "our DFT code", "known_error": "In our tests on over 100 crystals, our DFT code's and VASP's mean charges of an element differed by 0.01 e in the median, and by about 0.3 e at most, in perchlorates, where our DFT code's match a calculation with all the electrons."}, "notes": ["A Bader charge is not an oxidation state: in a salt it's usually smaller, and in an alloy it also counts how the atoms share the space.", "Our own script averages the atoms' charges, and gives any maximum of the density on a bond between two like atoms of a non-metal or metalloid to those atoms.", "Electrons between the atoms, as in an electride, count as an atom's unless the density has a maximum there.", "The values leave out spin–orbit coupling.", "The remaining notes are on the crystal's structure and ground state.", "r²SCAN can give a metal moments that are too large, or that the real one lacks, and can choose the wrong order."], "caution": "The crystal's structure or ground state is in some doubt; see the notes after the results.", "values": {"mean_charges_e": {"Sr": 1.62, "Y": 2.2, "Sn": 2.56, "O": -1.33}, "mean_basin_volumes_Å3": {"Sr": 16.8, "Y": 12.0, "Sn": 9.7, "O": 15.0}}, "structure": {"cell": {"a": 5.854, "b": 5.96, "c": 10.167, "beta": 125.06}, "sites": [["Sr", "4e", 0.2614, 0.0416, 0.7491], ["Y", "2a", 0, 0, 0], ["Sn", "2d", 0.5, 0, 0.5], ["O", "4e", 0.1735, 0.0295, 0.261], ["O", "4e", 0.2647, 0.7025, 0.044], ["O", "4e", 0.3493, 0.2231, 0.0486]], "relaxed_in": "r²SCAN", "starting_structure": "a calculated one from the Alexandria database"}, "ground_state": {"method": "r²SCAN", "program": "our DFT code", "energy_above_hull_meV_per_atom": 89, "magnetic_order": "ferromagnetic"}, "notes_on_the_results": {"notes": ["The remaining notes are on the crystal's structure and ground state.", "The crystal's carriers and moments are those of holes in its anions' p bands. A functional without exact exchange spreads such holes too far, and so can a hybrid on the same symmetric structure. A real crystal would probably trap them, on single anions or in bonds between two, and not be a magnetic metal."]}, "run_times": {"this_property": ["Our DFT code, r²SCAN single point with Bader charges (20 atoms, 288 k-points, spin-polarised): 75 s on 16 vCPUs (Intel Xeon)."]}}